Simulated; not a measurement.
{"formula": "Ti2Fe2Co2GaAl", "space_group": "P-4m2", "property": "elastic stiffness", "method": {"name": "r²SCAN, from the stresses under strains of about 1% with the atoms relaxed, at 0 K", "program": "dft", "known_error": "In our tests of r²SCAN on semiconductors and insulators without moments, the bulk modulus was typically 6% from the measured one (167 crystals), and the shear modulus 4%, mostly too high (57). The strained cells have tetrahedra with Blöchl's correction."}, "notes": ["The constants are the independent ones, in Voigt's notation, with x along a and y in the plane of a and b.", "The first three moduli are a polycrystal's, as Hill's means of Reuss's and Voigt's bounds, and they give the sound speeds and the Debye temperature. The hydrostatic bulk modulus is a single crystal's, in the limit of zero pressure. The minimum conductivity is Cahill's estimate of what vibrations alone would carry in the same solid fully disordered, at high temperature, and isn't the crystal's.", "An elastically stable crystal can still have unstable vibrations.", "The remaining notes are on the crystal's structure and ground state.", "r²SCAN puts the magnetic metals Cr, Fe and Co too low in energy beside many of their compounds, so one that has been made can seem unstable, most of all where that element is among its competing phases.", "In an intermetallic compound, boride, carbide or silicide of a transition metal, the gap in r²SCAN can be too wide as well as too narrow."], "structure": {"cell": {"a": 4.072, "c": 5.76}, "sites": [["Ti", "1a", 0, 0, 0], ["Ti", "1c", 0.5, 0.5, 0.5], ["Fe", "2g", 0, 0.5, 0.2512], ["Co", "2g", 0, 0.5, 0.7483], ["Ga", "1b", 0.5, 0.5, 0], ["Al", "1d", 0, 0, 0.5]], "relaxed_in": "r²SCAN", "starting_structure": "a calculated one from the Open Quantum Materials Database"}, "values": {"bulk_modulus_GPa": 210, "shear_modulus_GPa": 144, "young_modulus_GPa": 351, "poisson_ratio": 0.22, "elastically_stable": true, "elastic_constants_GPa": {"C11": 404, "C12": 106, "C13": 119, "C33": 391, "C44": 149, "C66": 136}, "density_g_per_cm3": 7.34, "hydrostatic_bulk_modulus_GPa": 210, "bulk_modulus_bounds_GPa": [210, 210], "shear_modulus_bounds_GPa": [143, 144], "universal_anisotropy_index": 0.01, "bulk_over_shear_modulus": 1.46, "young_moduli_along_x_y_z_GPa": [354, 354, 335], "linear_compressibilities_along_x_y_z_per_TPa": [1.59, 1.59, 1.59], "longitudinal_sound_speed_km_per_s": 7.39, "transverse_sound_speed_km_per_s": 4.42, "mean_sound_speed_km_per_s": 4.89, "debye_temperature_K": 638, "minimum_lattice_thermal_conductivity_W_per_m_K": 1.7}, "ground_state": {"method": "r²SCAN", "program": "dft", "energy_above_hull_meV_per_atom": 36, "magnetic_order": "none"}, "run_times": {"this_property": ["r²SCAN relaxation in a fixed cell for the elastic constants, 4 runs (8 atoms, 3,468 k-points, 3 steps): 18 s to 1.8 min each on 16 vCPUs, summing to 4.2 min."]}}